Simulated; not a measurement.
{"formula": "Ru0.5Ti0.5", "space_group": "P6_3/mmc", "property": "random alloy", "of": {"alloy": "Ru1-xTix", "x": 0.5}, "method": {"name": "r²SCAN on a special quasirandom cell of 60 atoms, at 0 K and without the entropy of mixing", "program": "The DFT code, and icet 4.0 for the arrangement", "known_error": "In our tests on six alloys of two metals, the mixing energy missed the measured or fitted one by 17 meV per atom on average, and by 48 in Cu–Au."}, "notes": ["Neither end member was found to have moments, and the cell was calculated without spin.", "The distances are means over each shared site's 12 nearest atoms in the structure that is given, and leave out any bond that the cell has formed since.", "The formation energy is relative to ω-Ti (lower in r²SCAN than its usual form) and hcp Ru."], "caution": "Some of these results are doubtful; see the notes after them.", "structure": {"cell": {"a": 2.819, "c": 4.371}, "sites": [[{"Ru": 0.5, "Ti": 0.5}, "2c", "1/3", "2/3", 0.25]], "relaxed_in": "r²SCAN", "starting_structure": "one between the relaxed Ru and Ti, both begun in the structure of Ru, which is a measured one from the Crystallography Open Database"}, "values": {"mixing_energy_meV_per_atom": -373.6, "interaction_parameter_eV_per_shared_site": -1.495, "formation_energy_eV_per_atom": -0.365, "density_g_per_cm3": 8.38, "volume_Å3_per_atom": 14.76, "volume_above_vegards_law_percent": -1.8, "mean_lengths_of_the_given_structures_bonds_Å": {"Ru–Ru": 2.88, "Ru–Ti": 2.76, "Ti–Ti": 2.91}}, "ground_state": {"method": "r²SCAN", "program": "dft", "energy_above_hull_meV_per_atom": 474}, "notes_on_the_results": {"notes": ["The cell didn't keep the structure that is given, since the atoms of one kind of site moved 0.44 Å together, its atoms lie 0.43 Å (rms) from their sites and it was strained by 11%, so its values are those of a distorted form.", "Among measured and predicted phases the hull is of TiRu (Pm-3m), and lies 848 meV per atom below the end members in this structure, from which the mixing energy is taken.", "The mixing energy takes the end members on the cell's own k-points, and would be −374.0 meV per atom with them on their usual meshes. In our tests on small cells of metals, the k-points left errors of up to 4 meV per atom in the mixing energy.", "The structure is the supercell's average, in Ru's symmetry, and the atoms lie up to 0.64 Å from its sites. A learned potential took the relaxation's first steps, and DFT finished it.", "The crystal lies 474 meV per atom above another structure of this formula, a measured one (COD 1537946) in space group Pm-3m. That structure has a formation energy of −0.839 eV per atom and 14.4 Å³ per atom, and is listed with 2 atoms in its primitive cell. On its own mesh of k-points, that structure's gap is zero in r²SCAN."]}, "run_times": {"this_property": ["r²SCAN single point, 8 runs (2 atoms): from 1 s (1,764 k-points, light settings) to 45 s (3,600 k-points) on 4 vCPUs, summing to 1.9 min.", "r²SCAN single point (60 atoms, 120 k-points): 10 min on 16 vCPUs (AMD EPYC).", "r²SCAN relaxation, 4 runs (2 atoms): from 13 s (3,179 k-points, 5 steps) to 26 s (9,216 k-points, 4 steps) on 4 vCPUs, summing to 76 s.", "r²SCAN relaxation (60 atoms, 48 k-points, 4 steps): 12 min on 16 vCPUs (AMD EPYC).", "r²SCAN single point with band energies, 2 runs (2 atoms): 5 s (1,521 k-points, bands at 424 k-points) and 9 s (2,025 k-points, bands at 549 k-points) on 4 vCPUs (AMD EPYC).", "The learned potential PET-MAD, first guess at the structure, which DFT may not use (2 atoms): 13 s on 4 vCPUs (Intel Xeon).", "The learned potential PET-MAD, relaxations of the shaken end members, with the choice of their supercell (60 atoms): 28 s on 4 vCPUs (Intel Xeon).", "icet and the learned potential PET-MAD, search for a special quasirandom structure, and its relaxation to start DFT from (60 atoms): 63 s on 4 vCPUs (Intel Xeon).", "r²SCAN relaxation, unconverged (60 atoms, 48 k-points, 6 steps): 25 min on 16 vCPUs (AMD EPYC).", "Together these used 13 vCPU-hours.", "Its runs, timed or not, include those on its pure end members."]}}